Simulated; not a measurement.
{"formula": "ZrV4W", "space_group": "F-43m", "property": "Bader charges", "method": {"name": "r²SCAN, with Bader's analysis of the density", "program": "our DFT code", "known_error": "In our tests on over 100 crystals, our DFT code's and VASP's mean charges of an element differed by 0.01 e in the median, and by about 0.3 e at most, in perchlorates, where our DFT code's match a calculation with all the electrons."}, "notes": ["A Bader charge is not an oxidation state: in a salt it's usually smaller, and in an alloy it also counts how the atoms share the space.", "Our own script averages the atoms' charges, and gives any maximum of the density on a bond between two like atoms of a non-metal or metalloid to those atoms.", "Electrons between the atoms, as in an electride, count as an atom's unless the density has a maximum there.", "The values leave out spin–orbit coupling."], "caution": "The crystal's structure or ground state is in some doubt; see the notes after the results.", "structure": {"cell": {"a": 7.142}, "sites": [["Zr", "4a", 0, 0, 0], ["V", "16e", 0.6252, 0.6252, 0.6252], ["W", "4c", 0.25, 0.25, 0.25]], "relaxed_in": "r²SCAN", "starting_structure": "a calculated one from the Alexandria database"}, "values": {"mean_charges_e": {"Zr": 1.29, "V": -0.02, "W": -1.22}, "mean_basin_volumes_Å3": {"Zr": 14.0, "V": 13.4, "W": 23.6}}, "ground_state": {"method": "r²SCAN", "program": "our DFT code", "energy_above_hull_meV_per_atom": 60, "magnetic_order": "ferromagnetic", "kind_of_order_is_decided_in_this_method": false}, "notes_on_the_results": {"notes": ["The remaining notes are on the crystal's structure and ground state.", "DFT often gives a metal weak moments that the real one lacks, so this one's may not be real."]}, "run_times": {"this_property": ["Our DFT code, r²SCAN single point with Bader charges (6 atoms, 1,024 k-points, spin-polarised): 48 s on 4 vCPUs (AMD EPYC)."]}}